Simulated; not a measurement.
{"title": "Ligand's removal by a hydrogen atom, on α-cristobalite SiO₂(101) with 4.9 single silanols per nm²: first Zr(NMe₂)₄ binds at O–H and loses NMe₂ as HNMe₂; and in this step an H atom takes the grafted group's NMe₂, as HNMe₂", "sort": "ligand's removal by a hydrogen atom", "process": "Steps of this sort occur in a plasma's half-cycle of atomic layer deposition. These molecules and this surface are one of many combinations that were calculated for comparison, and need not be a working process.", "equation": "O–Zr(NMe₂)₃* + H → O–Zr(NMe₂)₂* + HNMe₂", "notation": "A star marks what is bound to the surface. The atoms before a grafted atom count the surface's hydrogens that its ligands have taken, and it may be bonded to more. NMe₂ is dimethylamido.", "surface": "α-cristobalite SiO₂(101) with 4.9 single silanols per nm², carrying the product of O–H* + Zr(NMe₂)₄ → O–Zr(NMe₂)₃* + HNMe₂. Its Zr atom is bonded to one O and one OH of the face's own", "molecules": ["Zr(NMe₂)₄, tetrakis(dimethylamido)zirconium (TDMAZ)", "H, hydrogen atom", "HNMe₂, dimethylamine"], "series": [{"series": "on α-cristobalite SiO₂(101) with 4.9 single silanols per nm²: first M(NMe₂)₄ binds at O–H and loses NMe₂ as HNMe₂; and in this step an H atom takes the grafted group's NMe₂, as HNMe₂", "what_changes": "the central atom M", "here": "Zr"}, {"series": "on α-cristobalite SiO₂(101) with 4.9 single silanols per nm²: first ZrL₄ binds at O–H and loses L as HL; and in this step an H atom takes the grafted group's L, as HL", "what_changes": "the ligand L", "here": "NMe₂"}, {"series": "on α-cristobalite SiO₂(101) with 4.9 single silanols per nm²: first a precursor of Zr binds at O–H and loses NMe₂ as HNMe₂; and in this step an H atom takes the grafted group's NMe₂, as HNMe₂", "what_changes": "the rest of the precursor", "here": "Zr(NMe₂)₄"}], "method": {"slab": "The slab was cut from the bulk crystal, with two sheets of tetrahedra. Its lowest layers are held at the bulk's places, and their cut bonds are capped with H. Its top was annealed with the learned potential PET-MAD-S 1.6, and r²SCAN+rVV10 then chose among several forms. The cell has r²SCAN+rVV10's own lattice constants. For this record DFT relaxed all but the 40 held atoms of the slab's 139 (ZrSi₃₂C₆H₃₃N₃O₆₄), in a periodic cell of 12.86 by 12.86 Å at 99° (1.63 nm²) that is 25 Å high.", "dft": "Plane-wave PAW DFT in our DFT code, with a cutoff of 540 eV (around which the plane waves fade out), the Γ point alone, Gaussian smearing of 0.01 eV and a dipole correction. Each gas is one molecule in a box, at the same cutoff. Structures were converged on r²SCAN+rVV10's own forces, to 0.03 eV/Å unless a doubt says otherwise, by our optimiser, in which a learned potential only chooses the next point. Each energy is then a single point with a search for lower electronic states, magnetic ones included. The values in HSE06-D3(BJ), rev-vdW-DF2, RPBE and ωB97M-V are such single points on r²SCAN+rVV10's structures, and not those methods' own minima or saddles. RPBE has no dispersion term, so can put a state that dispersion binds, as it does a large adsorbed molecule, far too high.", "search": "Paths were searched with the potential PET-MAD (PET-MAD-S 1.6, learned from r²SCAN without spin), with D3(BJ) added. From 3 choices of reacting atoms it relaxed 224 poses with the bonds half made, tried to climb from 32 of them to saddles, and drove the bonds from 20 other starts, and found 14 paths, repeats included. 2 of the lowest paths were then tried in DFT. The record gives one that runs downhill from the gas if there is one, and otherwise the lowest, preferring those without side reactions. Each saddle has a negative curvature in DFT, and was followed down on both sides. A lower path, or another reaction altogether, may exist. Any barrier between the gas and the path's start wasn't searched for in DFT.", "zero_point_terms": "They are harmonic, from the vibrations of 18 atoms at and around the reacting bonds, with all the others held. Each is for r²SCAN+rVV10's own states, and needn't suit a method whose value is between others.", "warnings": "The optimiser's points go through the program's interface for dynamics, which can warn of a trajectory's energy whenever the search jumps to an unrelated structure. A real change of electronic state at a given structure shows against its single point, and is then listed as a doubt."}, "known_errors": ["This sort of step hasn't been checked against measurements. Where 17 of our saddles' energies from the gas were set against experiments, mostly for small molecules on silicon and metals, r²SCAN+rVV10 was off by 0.38 eV on average (70% of their mean size), and too low in 16. On the same structures the error was 0.30 eV (55%) in rev-vdW-DF2, 0.28 eV (51%) in RPBE.", "In 97 random steps of this kind, searched with one potential, a second search with twice the tries found a path more than 0.1 eV lower, or one with no barrier, in 16, where barriers averaged 0.9 eV. Three slower ones hadn't ended, and neither search can find a mechanism that wasn't among its routes.", "On our structures, mostly of non-metals, VASP's single points repeated 133 of r²SCAN+rVV10's barriers to 0.008 eV on average (1% of their mean size), and 159 reaction energies to 0.012 eV (1%). A finer k-mesh moved such values by under 0.01 eV on average (under 1%), and by 0.17 eV at most.", "Energies are electronic ones, extrapolated to no smearing, with no zero-point, thermal or entropy terms and no spin–orbit coupling. They hold for this slab and coverage, and the slab's size wasn't varied for this case."], "doubts": ["Some of these results are doubtful; see the notes after them."], "reacting_bonds": {"site_and_mechanism": "at the ligand's N", "bonds_to_form": ["H140–N132"], "bonds_free_to_break_or_stay": ["Zr112–N132"]}, "outcome": "One saddle was found on the path. The path's largest rise is from the path's end to the products apart.", "values": [{"quantity": "barrier", "definition": "The energy of the saddle less that of the adsorbed complex. The path itself starts 0.20 eV above the latter, and no barrier between those two was calculated.", "eV": {"r²SCAN+rVV10": 0.27, "HSE06-D3(BJ)": 0.16, "rev-vdW-DF2": 0.22, "RPBE": 0.12, "ωB97M-V": 0.18}, "agreement": "The slab's 4 methods with dispersion span 0.11 eV, or 41% of r²SCAN+rVV10's value.", "zero_point_term_to_add_eV": {"r²SCAN+rVV10": 0.01}}, {"quantity": "saddle's energy from the gas", "definition": "The energy of the saddle less that of the reactants apart. It's negative where the saddle lies below the gas's level.", "eV": {"r²SCAN+rVV10": -0.46, "HSE06-D3(BJ)": -0.3, "rev-vdW-DF2": -0.53, "RPBE": -0.25, "ωB97M-V": -0.25}, "agreement": "The slab's 4 methods with dispersion agree on the sign, and span 0.28 eV, or 61% of r²SCAN+rVV10's value. RPBE, without dispersion, has the same sign as r²SCAN+rVV10.", "zero_point_term_to_add_eV": {"r²SCAN+rVV10": 0.13}}, {"quantity": "reverse barrier, with further reactions", "definition": "The energy of the saddle less that of the path's end. It isn't that of the equation as written, since other bonds have changed too (in the path's end, H109–N123 formed).", "eV": {"r²SCAN+rVV10": 1.14, "HSE06-D3(BJ)": 1.34, "rev-vdW-DF2": 1.04, "RPBE": 1.04, "ωB97M-V": 1.59}, "agreement": "The slab's 4 methods with dispersion span 0.55 eV, or 48% of r²SCAN+rVV10's value.", "zero_point_term_to_add_eV": {"r²SCAN+rVV10": -0.3}}, {"quantity": "largest rise, with further reactions", "definition": "Each method's own largest rise from one state to a later one, between the reactants and the products, among the states that it calculated. In r²SCAN+rVV10 it's from the path's end to the products apart. It isn't that of the equation as written, since other bonds have changed too (in the surface after the step, H109–N123 formed; in the path's end, H109–N123 formed).", "eV": {"r²SCAN+rVV10": 0.62, "HSE06-D3(BJ)": 0.68, "rev-vdW-DF2": 0.63, "RPBE": 0.12, "ωB97M-V": 0.63}, "agreement": "The slab's 4 methods with dispersion span 0.06 eV, or 10% of r²SCAN+rVV10's value.", "zero_point_term_to_add_eV": {"r²SCAN+rVV10": -0.08}}, {"quantity": "adsorption energy, with the surface already a radical", "definition": "The energy of the adsorbed complex less that of the reactants apart. In that state the surface already has unpaired spins, so the gas isn't merely adsorbed. Only places near the reacting sites were searched.", "eV": {"r²SCAN+rVV10": -0.73, "HSE06-D3(BJ)": -0.46, "rev-vdW-DF2": -0.75, "RPBE": -0.37, "ωB97M-V": -0.43}, "agreement": "The slab's 4 methods with dispersion agree on the sign, and span 0.32 eV, or 44% of r²SCAN+rVV10's value. RPBE, without dispersion, has the same sign as r²SCAN+rVV10.", "zero_point_term_to_add_eV": {"r²SCAN+rVV10": 0.12}}, {"quantity": "reaction energy, with further reactions", "definition": "The energy of the products apart less that of the reactants apart. It's negative where the step releases energy. The surface after was relaxed from this path's end, and may not be in its lowest form. It isn't that of the equation as written, since other bonds have changed too (in the surface after the step, H109–N123 formed).", "eV": {"r²SCAN+rVV10": -0.98, "HSE06-D3(BJ)": -0.96, "rev-vdW-DF2": -0.93, "RPBE": -1.21, "ωB97M-V": -1.21}, "agreement": "The slab's 4 methods with dispersion agree on the sign, and span 0.28 eV, or 29% of r²SCAN+rVV10's value. RPBE, without dispersion, has the same sign as r²SCAN+rVV10.", "zero_point_term_to_add_eV": {"r²SCAN+rVV10": 0.36}}, {"quantity": "reaction energy before anything leaves, with further reactions", "definition": "The energy of the path's end less that of the reactants apart. It isn't that of the equation as written, since other bonds have changed too (in the path's end, H109–N123 formed).", "eV": {"r²SCAN+rVV10": -1.59, "HSE06-D3(BJ)": -1.65, "rev-vdW-DF2": -1.57, "RPBE": -1.29, "ωB97M-V": -1.84}, "agreement": "The slab's 4 methods with dispersion agree on the sign, and span 0.27 eV, or 17% of r²SCAN+rVV10's value. RPBE, without dispersion, has the same sign as r²SCAN+rVV10.", "zero_point_term_to_add_eV": {"r²SCAN+rVV10": 0.44}}, {"quantity": "desorption energy of what leaves, with further reactions", "definition": "The energy of the products apart less that of the path's end. It includes the surface's relaxation afterwards, and no barrier to it was searched for. It isn't that of the equation as written, since other bonds have changed too (in the surface after the step, H109–N123 formed; in the path's end, H109–N123 formed).", "eV": {"r²SCAN+rVV10": 0.62, "HSE06-D3(BJ)": 0.68, "rev-vdW-DF2": 0.63, "RPBE": 0.08, "ωB97M-V": 0.63}, "agreement": "The slab's 4 methods with dispersion agree on the sign, and span 0.06 eV, or 10% of r²SCAN+rVV10's value. RPBE, without dispersion, has the same sign as r²SCAN+rVV10.", "zero_point_term_to_add_eV": {"r²SCAN+rVV10": -0.08}}], "rate_constants": {"about": "log₁₀ of rates in s⁻¹ over one saddle at one site, by harmonic transition-state theory. Each takes its method's energies, and r²SCAN+rVV10's quantum vibrations of the atoms that the zero-point terms cover, with those under 50 cm⁻¹ raised to that. The spread is that of the methods with dispersion. It isn't the whole error, since tunnelling, other paths, anharmonic motion and the other atoms' entropy are left out. None is given where a barrier is too low for the theory, or from a molecule that the method binds by under 3kT. They haven't been checked against measurements, and aren't rates of growth or etching.", "tables": [{"of": "From the gas over the saddle. It's for a free site and an ideal gas at 1 Torr, and holds while adsorbed molecules mostly desorb again. None is given where they would mostly fill the site.", "rates": [{"celsius": 400, "log10_per_second": {"r²SCAN+rVV10": null, "HSE06-D3(BJ)": null, "rev-vdW-DF2": null, "RPBE": 5.6, "ωB97M-V": 5.6}}]}, {"of": "From the adsorbed complex over the saddle. The molecule can desorb instead, so this doesn't rank gases by how readily they react. Another stretch of the step rises by more than this barrier, so the whole step can be slower.", "rates": [{"celsius": 100, "log10_per_second": {"r²SCAN+rVV10": 8.9, "HSE06-D3(BJ)": 10.4, "rev-vdW-DF2": 9.7, "RPBE": 11.0, "ωB97M-V": 10.2}, "spread_in_decades": 1.5}, {"celsius": 200, "log10_per_second": {"r²SCAN+rVV10": 9.8, "HSE06-D3(BJ)": 11.0, "rev-vdW-DF2": 10.4, "RPBE": 11.5, "ωB97M-V": 10.8}, "spread_in_decades": 1.2}, {"celsius": 300, "log10_per_second": {"r²SCAN+rVV10": 10.4, "HSE06-D3(BJ)": 11.4, "rev-vdW-DF2": 10.9, "RPBE": 11.8, "ωB97M-V": 11.2}, "spread_in_decades": 1.0}, {"celsius": 400, "log10_per_second": {"r²SCAN+rVV10": 10.8, "HSE06-D3(BJ)": 11.6, "rev-vdW-DF2": 11.2, "RPBE": 12.0, "ωB97M-V": 11.5}, "spread_in_decades": 0.8}]}]}, "states": {"about": "All of these are r²SCAN+rVV10's, unless a key names another method. An atom's number is its place in the cell, and a bonded neighbour is any atom within about 1.3 times the sum of the covalent radii, which at a saddle can be a mere contact. Energies count from the surface before the step, with any arriving gas far away. An imaginary wavenumber is from DFT's curvature along a direction that the optimiser's model gave, so its size is a lower limit. Stiff vibrations are the harmonic ones above 1300 cm⁻¹, of the atoms around the reacting bonds alone. Atoms' moments are Hirshfeld's. A slab's gap and edges are those of the whole thin slab at its k-points, surface states and underside included, so they aren't the material's own. Where a molecule has no bound empty level, its LUMO is a state of its box. The dipole is the whole cell's, and is positive where its positive end is on top.", "in_order": [{"state": "the surface before the step", "is": "a minimum", "lengths_Å": {"Zr112–N132": 2.04}, "bonded_neighbours_Å": {"Zr112": "O98 2.01, O104 2.57, N132 2.04, N114 2.05, N123 2.15", "N132": "C133 1.44, C131 1.45, Zr112 2.04"}, "bader_charges_e": {"Zr112": 2.47, "N132": -1.24}, "gap_eV": {"r²SCAN+rVV10": 3.81, "HSE06-D3(BJ)": 4.58}, "band_edges_from_the_vacuum_eV": {"r²SCAN+rVV10": {"highest_filled": -4.99, "lowest_empty": -1.18}, "HSE06-D3(BJ)": {"highest_filled": -5.61, "lowest_empty": -1.03}}, "dipole_e_Å": 0.34}, {"state": "the arriving gas", "is": "an atom of H", "bonded_neighbours_Å": {"H140": "none"}, "bader_charges_e": {"H140": 0.0}, "moments_muB": {"molecule": 1.0, "H140": 1.0}}, {"state": "the adsorbed complex", "is": "a minimum off the path, the lowest that was found with the gas whole, which may lie at another site", "energy_eV": -0.73, "lengths_Å": {"H140–Zr112": 2.0, "H140–H108": 1.41}, "bonded_neighbours_Å": {"H108": "O104 1.02", "Zr112": "H140 2.00, O98 2.01, O104 2.45, N132 2.07, N123 2.15, N114 2.27", "H140": "Zr112 2.00"}, "bader_charges_e": {"H108": 0.6, "Zr112": 2.49, "H140": -0.57}, "moments_muB": {"cell": 1.0, "N114": 0.58, "N132": 0.19}, "gap_eV": {"r²SCAN+rVV10": 1.52, "HSE06-D3(BJ)": 2.4}, "dipole_e_Å": 0.66, "other_bonds_since_the_reactants": "Zr112–H140 formed"}, {"state": "the path's start", "is": "a minimum", "energy_eV": -0.53, "lengths_Å": {"H140–N132": 1.98, "Zr112–N132": 2.22}, "other_bonds_since_the_reactants": "Zr112–H140 formed"}, {"state": "the saddle", "is": "a saddle", "energy_eV": -0.46, "lengths_Å": {"H140–N132": 1.51, "Zr112–N132": 2.23}, "angles_deg": {"Zr112–N132–H140": 60}, "imaginary_wavenumber_per_cm": 803, "bonded_neighbours_Å": {"Zr112": "H140 1.97, O98 2.02, O104 2.50, N114 2.06, N123 2.17, N132 2.23", "N132": "C133 1.45, C131 1.46, Zr112 2.23", "H140": "Zr112 1.97"}, "bader_charges_e": {"Zr112": 2.38, "N132": -1.04, "H140": -0.18}, "moments_muB": {"cell": 1.0, "N132": 0.36, "Zr112": 0.28, "H140": 0.17}, "gap_eV": {"r²SCAN+rVV10": 1.59, "HSE06-D3(BJ)": 2.35}, "dipole_e_Å": 0.42}, {"state": "the path's end", "is": "a minimum", "energy_eV": -1.59, "lengths_Å": {"H140–N132": 1.02, "Zr112–N132": 2.4}, "bonded_neighbours_Å": {"Zr112": "O98 2.01, O104 2.43, N114 2.05, N123 2.34, N132 2.40, C113 2.87", "N132": "H140 1.02, C133 1.47, C131 1.48, Zr112 2.40", "H140": "N132 1.02"}, "bader_charges_e": {"Zr112": 2.07, "N132": -1.09, "H140": 0.35}, "moments_muB": {"cell": 1.0, "Zr112": 0.79}, "gap_eV": {"r²SCAN+rVV10": 1.44, "HSE06-D3(BJ)": 2.07}, "dipole_e_Å": 0.95, "other_bonds_since_the_reactants": "H109–N123 formed, and O105–H109 parted"}, {"state": "the surface after the step", "is": "a minimum", "stiff_vibrations_per_cm": [1417, 3424, 3727], "bonded_neighbours_Å": {"Zr112": "O98 2.04, O105 2.20, O104 2.49, O78 2.74, N114 2.07, N123 2.47"}, "bader_charges_e": {"Zr112": 2.1}, "moments_muB": {"cell": 1.0, "Zr112": 0.77}, "gap_eV": {"r²SCAN+rVV10": 1.21, "HSE06-D3(BJ)": 2.01}, "band_edges_from_the_vacuum_eV": {"r²SCAN+rVV10": {"highest_filled": -2.66, "lowest_empty": -1.45}, "HSE06-D3(BJ)": {"highest_filled": -3.1, "lowest_empty": -1.09}}, "dipole_e_Å": 0.36, "other_bonds_since_the_reactants": "O78–Zr112, O105–Zr112 and H109–N123 formed, and O105–H109 parted"}, {"state": "the leaving gas", "is": "a molecule of C₂H₇N", "lengths_Å": {"H140–N132": 1.01}, "bonded_neighbours_Å": {"N132": "H140 1.01, C131 1.45, C133 1.45", "H140": "N132 1.01"}, "bader_charges_e": {"N132": -1.03, "H140": 0.34}, "homo_lumo_gap_eV": {"r²SCAN+rVV10": 5.15, "HSE06-D3(BJ)": 5.6}}]}, "structures": {"about": "Positions in Å of the reacting groups and the atoms that hold them, with the vacuum along +z. The slab is periodic in its plane, so two bonded atoms may be printed a cell apart. The minima and saddles are r²SCAN+rVV10's.", "the path's start": "O98 1.62 11.34 13.81; O104 4.60 11.73 14.19; Zr112 2.46 11.58 15.64; C113 4.22 11.64 18.08; N114 4.00 10.92 16.84; N123 2.27 13.69 16.03; C131 -0.06 9.56 15.59; N132 1.23 9.82 16.19; C133 1.50 8.93 17.28; H134 -0.38 10.39 14.96; H135 0.01 8.67 14.96; H136 -0.82 9.37 16.35; H137 2.45 9.18 17.76; H138 0.70 8.96 18.03; H139 1.55 7.90 16.90; H140 1.06 11.64 16.96", "the saddle": "O98 1.59 11.34 13.76; O104 4.60 11.74 14.21; Zr112 2.49 11.61 15.55; C113 4.60 11.42 17.65; N114 3.83 10.60 16.74; N123 2.62 13.76 15.88; C131 -0.44 10.23 15.66; N132 0.86 10.29 16.30; C133 0.90 9.48 17.50; H134 -0.55 11.04 14.93; H135 -0.55 9.28 15.13; H136 -1.25 10.31 16.39; H137 1.83 9.65 18.03; H138 0.06 9.70 18.16; H139 0.84 8.42 17.22; H140 0.98 11.71 16.81", "the path's end": "O98 1.42 11.25 13.81; O104 4.70 11.64 14.17; Zr112 2.59 11.75 15.37; C113 4.56 11.21 17.38; N114 3.50 10.49 16.71; N123 2.87 14.04 15.81; C131 -0.56 12.38 15.95; N132 0.48 11.47 16.47; C133 0.01 10.07 16.40; H134 -0.22 13.41 16.01; H135 -0.73 12.15 14.90; H136 -1.51 12.26 16.50; H137 0.74 9.42 16.88; H138 -0.96 9.94 16.88; H139 -0.08 9.79 15.35; H140 0.64 11.69 17.45"}, "notes_on_the_results": {"doubts": ["The prepared surface is metastable. In r²SCAN+rVV10 the step before also gave a product 0.29 eV lower, in which a further proton or ligand had moved.", "In the adsorbed complex the surface's own atoms have moments of 1.0 μB in all, where they had almost none. So an electron has already passed, or a bond has opened, and any value that counts from that state isn't from the unreacted gas.", "By the path's end, H109–N123 formed, and O105–H109 parted too. The equation doesn't show that, and the energies include it.", "Another proposed path, which might be lower, came to nothing in DFT. The path has a hump, at which no saddle was found."]}, "run_times": ["search for the lowest product with the learned potential PET-MAD and D3(BJ), 2 runs (140 to 149 atoms): 432 to 1,215 s each on 16 vCPUs (AMD EPYC).", "first guesses at the step's saddles with the learned potential PET-MAD and D3(BJ) (149 atoms): 627 s on 16 vCPUs (AMD EPYC).", "relaxations with a learned potential, and not DFT (139 atoms): 58 s on one shared H100.", "checks of the proposed structures with the learned potential PET-MAD and D3(BJ) (149 atoms): 53 s on 8 vCPUs (AMD EPYC).", "r²SCAN+rVV10 relaxation in our DFT code, with the learned potential PET-MAD choosing the steps, 13 runs (112 to 140 atoms): 32 to 1,030 s each on 16 vCPUs (AMD EPYC, Intel Xeon).", "r²SCAN+rVV10 single point in our DFT code, with a search for lower electronic states, 16 runs (112 to 140 atoms): 43 to 294 s each on 16 vCPUs (AMD EPYC, Intel Xeon).", "r²SCAN+rVV10 relaxation of a molecule in our DFT code, with the learned potential PET-MAD choosing the steps (37 atoms): 56 s on 16 vCPUs (AMD EPYC).", "r²SCAN+rVV10 single point of a molecule in our DFT code, with a search for lower electronic states (37 atoms): 48 s on 16 vCPUs (AMD EPYC).", "search for the step's paths with the learned potential PET-MAD and D3(BJ) (140 atoms): 3,605 s on 16 vCPUs (Intel Xeon).", "r²SCAN+rVV10 relaxation of a molecule in our DFT code, with the learned potential PET-MAD choosing the steps, 3 runs (1 to 10 atoms): 17 to 27 s each on 8 vCPUs (AMD EPYC).", "r²SCAN+rVV10 single point of a molecule in our DFT code, with a search for lower electronic states, 3 runs (1 to 10 atoms): 17 to 27 s each on 8 vCPUs (AMD EPYC).", "r²SCAN+rVV10 search for saddles and their ends in our DFT code, with the learned potential PET-MAD choosing the steps (140 atoms): 7,655 s on 16 vCPUs (AMD EPYC).", "rev-vdW-DF2 single point of a molecule in our DFT code, with a search for lower electronic states, 2 runs (1 to 10 atoms): 16 to 17 s each on 8 vCPUs (AMD EPYC).", "RPBE single point of a molecule in our DFT code, with a search for lower electronic states, 2 runs (1 to 10 atoms): 10 s each on 8 vCPUs (AMD EPYC).", "HSE06-D3(BJ) single point of a molecule in our DFT code, with a search for lower electronic states, 2 runs (1 to 10 atoms): 9 to 20 s each on 8 vCPUs (AMD EPYC).", "ωB97M-V single point of a molecule in our DFT code, with a search for lower electronic states, 2 runs (1 to 10 atoms): 31 to 49 s each on 8 vCPUs (AMD EPYC).", "rev-vdW-DF2 single point in our DFT code, with a search for lower electronic states (139 atoms): 55 s on 16 vCPUs (AMD EPYC).", "RPBE single point in our DFT code, with a search for lower electronic states (139 atoms): 44 s on 16 vCPUs (AMD EPYC).", "HSE06-D3(BJ) single point in our DFT code, with a search for lower electronic states (139 atoms): 22 s on one H200.", "ωB97M-V single point in our DFT code, with a search for lower electronic states (139 atoms): 31 s on one H200.", "rev-vdW-DF2 single points on 4 structures in our DFT code, with a search for lower electronic states (140 atoms): 326 s on 16 vCPUs (AMD EPYC).", "RPBE single points on 4 structures in our DFT code, with a search for lower electronic states (140 atoms): 372 s on 16 vCPUs (AMD EPYC).", "HSE06-D3(BJ) single points on 4 structures in our DFT code, with a search for lower electronic states (140 atoms): 62 s on one H100.", "ωB97M-V single points on 4 structures in our DFT code, with a search for lower electronic states (140 atoms): 3,650 s on 16 vCPUs (AMD EPYC).", "r²SCAN+rVV10 force constants by finite differences in our DFT code, 5 runs (130 to 140 atoms): 783 to 4,265 s each on 16 vCPUs (AMD EPYC, Intel Xeon).", "r²SCAN+rVV10 force constants by finite differences in our DFT code, 2 runs (1 to 10 atoms): 34 to 153 s each on 8 vCPUs (AMD EPYC)."]}